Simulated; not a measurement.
{"formula": "CaAu4Sb2", "space_group": "Pnma", "property": "relaxed structure and formation energy", "method": {"name": "r²SCAN", "program": "dft", "known_error": "On compounds other than oxides and halides in our tests, it missed measured formation enthalpies by 0.06 eV per atom and volumes by 1.6% on average. Its competing phases and elements may have used any of our builds. Put on one zero, their energies agreed within 0.13 meV per atom in nine of ten, but about one magnetic run in fifty ended in another state."}, "notes": ["DFT took every step of the relaxation. No distortion of lower symmetry was looked for, except any that an order of spins or orbitals brings, so the crystal may be unstable against one.", "The values with spin–orbit coupling rest on a further run, with no atom moved. All the others leave it out.", "The hull is built from a list of measured and predicted phases of these elements, in the same method. Most of those were relaxed by a learned potential and then loosely by DFT, which in a few left the potential's cell as it was.", "In our tests the cohesive energies of 22 transition metals missed by 0.4 eV per atom on average, and a compound carries its elements' errors in proportion.", "The states at the Fermi level are averaged over about 0.1 eV.", "A label such as Au1 counts that element's sites, in the structure's order.", "The formation energy is relative to fcc Ca, fcc Au and rhombohedral Sb.", "Our list of phases has no other structure of this formula, so none was compared."], "values": {"formation_energy_eV_per_atom": -0.335, "energy_above_hull_meV_per_atom": 76, "cohesive_energy_eV_per_atom": 3.32, "band_gap_eV": 0.0, "states_at_fermi_level_per_eV_per_atom": 0.37, "unenhanced_sommerfeld_coefficient_mJ_per_K2_per_mol_of_atoms": 0.88, "density_g_per_cm3": 11.34, "volume_Å3_per_atom": 22.41, "magnetic_order": "none", "formation_energy_with_spin_orbit_eV_per_atom": -0.33, "band_gap_with_spin_orbit_eV": 0.0, "states_at_fermi_level_with_spin_orbit_per_eV_per_atom": 0.37, "dimensions_of_bonding": 3, "is_polar": false, "nearest_neighbours_Å": {"Au–Sb": 2.81, "Au–Au": 2.84, "Ca–Au": 3.02}, "neighbours": {"Ca": "10 Au at 3.02 to 3.60 Å and 4 Sb (2 at 3.35, 1 at 3.64 and 1 at 3.65 Å) [2 more Sb at 3.82 Å]", "Au1": "4 Sb (2 at 2.82, 1 at 2.84 and 1 at 2.87 Å), 3 Au (2 at 2.86 and 1 at 3.16 Å) and 1 Ca at 3.02 Å", "Au2": "3 Sb (1 at 2.81 and 2 at 2.87 Å), 2 Au at 2.84 and 2.88 Å and 3 Ca (2 at 3.14 and 1 at 3.60 Å)", "Au3": "3 Au (2 at 2.86 and 1 at 2.88 Å), 4 Sb (2 at 2.88 and 2 at 2.97 Å) and 3 Ca (1 at 3.52 and 2 at 3.55 Å)", "Au4": "3 Sb (1 at 2.82 and 2 at 2.92 Å), 4 Au (1 at 2.84, 2 at 3.01 and 1 at 3.16 Å) and 3 Ca (2 at 3.17 and 1 at 3.22 Å)", "Sb1": "7 Au at 2.81 to 2.97 Å and 3 Ca (2 at 3.35 and 1 at 3.65 Å) [1 more Ca at 4.34 Å]", "Sb2": "7 Au at 2.82 to 2.92 Å and 1 Ca at 3.64 Å [2 more Ca at 3.82 Å]"}, "shortest_distances_of_other_pairs_Å": {"Sb–Sb": 3.98}, "lowest_mixture_of_other_formulas": [{"formula": "CaAu6", "space_group": "C2/c", "share_of_atoms": 0.455, "formation_energy_eV_per_atom": -0.388, "structure_is_from": "OQMD"}, {"formula": "AuSb2", "space_group": "Pa-3", "share_of_atoms": 0.312, "formation_energy_eV_per_atom": -0.059, "structure_is_from": "the Materials Project"}, {"formula": "CaAuSb", "space_group": "P6_3mc", "share_of_atoms": 0.234, "formation_energy_eV_per_atom": -0.924, "structure_is_from": "OQMD"}], "energy_above_that_mixture_meV_per_atom": 76}, "structure": {"cell": {"a": 17.902, "b": 4.747, "c": 7.385}, "sites": [["Ca", "4c", 0.1425, 0.25, 0.0272], ["Au", "4c", 0.0825, 0.25, 0.4089], ["Au", "4c", 0.3173, 0.25, 0.2671], ["Au", "4c", 0.3291, 0.25, 0.878], ["Au", "4c", 0.4646, 0.25, 0.4089], ["Sb", "4c", 0.2268, 0.25, 0.5775], ["Sb", "4c", 0.4857, 0.25, 0.7868]], "relaxed_in": "r²SCAN", "before_relaxation": {"source": "a calculated one from the Alexandria database", "space_group": "Pnma", "cell": {"a": 18.207, "b": 4.737, "c": 7.463}, "sites": [["Ca", "4c", 0.1428, 0.25, 0.0271], ["Au", "4c", 0.0825, 0.25, 0.4123], ["Au", "4c", 0.3192, 0.25, 0.2546], ["Au", "4c", 0.328, 0.25, 0.8607], ["Au", "4c", 0.463, 0.25, 0.4082], ["Sb", "4c", 0.2281, 0.25, 0.5657], ["Sb", "4c", 0.4871, 0.25, 0.7866]]}}, "notes_on_the_results": {"notes": ["No lower state came from starting with parallel or opposed spins."]}, "run_times": {"relaxation_and_ground_state": ["The learned potential PET-MAD, first guess at the structure, which DFT may not use (28 atoms): 18 s on 4 vCPUs (AMD EPYC).", "r²SCAN single point, 3 runs (28 atoms): from 63 s (48 k-points, light settings) to 64 s (18 k-points, spin-polarised) on 4 vCPUs (Intel Xeon), summing to 3.2 min.", "r²SCAN single point, 22 runs: from 11 s (28 atoms, 48 k-points, light settings) to 1.9 min (56 atoms, 24 k-points, spin-polarised, light settings) on 16 vCPUs (Intel Xeon), summing to 19 min.", "r²SCAN relaxation, 3 runs (28 atoms): from 25 s (24 k-points, 5 steps) to 95 s (64 k-points, 8 steps) on 16 vCPUs (Intel Xeon), summing to 3.3 min.", "r²SCAN single point with band energies (28 atoms, 84 k-points, bands at 102 k-points): 60 s on 16 vCPUs (Intel Xeon).", "r²SCAN single point with density of states (28 atoms, 30 k-points, 240-point k-mesh for the density of states): 41 s on 16 vCPUs (Intel Xeon).", "r²SCAN+SOC single point with density of states (28 atoms, 30 k-points, 240-point k-mesh for the density of states): 4.5 min on 16 vCPUs (Intel Xeon).", "Together these used 7.9 vCPU-hours."]}}